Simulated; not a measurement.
{"material": "A free film of polar orthorhombic (Pca2₁) ZrO2 with (100) faces, 6 layers of cations thick, in a 1×2 cell, at its crystal's own lattice, bare, doped with 1 × (1 Al for Zr and 1 interstitial H) in the cell", "series": ["A free film of ZrO2, 6 layers of cations thick, with 4 in each, at its crystal's own lattice, doped with 1 × (1 Al for Zr and 1 interstitial H) in the cell. What changes is the phase and its face.", "A free film of a compound in the phase polar orthorhombic (Pca2₁) with (100) faces, 6 layers of cations thick, in a 1×2 cell, at its crystal's own lattice, bare, doped with 1 × (1 Al for the host's cation and 1 interstitial H) in the cell. What changes is the compound.", "A free film of polar orthorhombic (Pca2₁) ZrO2 with (100) faces, 6 layers of cations thick, in a 1×2 cell, at its crystal's own lattice, bare, doped with 1 × (a dopant's neutral group) in the cell. What changes is the dopant."], "method": "Plane-wave PAW DFT in VASP 6.6.1, with static nuclei and a 600 eV cutoff, on a neutral periodic film of Zr23AlO48H with 14 Å of vacuum and a dipole correction. It was cut from the crystal's r²SCAN+rVV10 structure (indexed on a cell of 5.273, 5.062 and 5.085 Å at 90.0°, 90.0° and 90.0°), with a face of 5.062 × 10.169 Å at 90.0°. Energies are on a 2×1 k-mesh that is shifted off Γ. Levels are on a 2×1 one with Γ, which can miss a band's edge, and so are HSE06's energies, as differences from r²SCAN+rVV10's. One-shot HSE06 is HSE06's energy and levels on r²SCAN+rVV10's orbitals, without self-consistency. There is no vibrational energy, substrate or electrode. The cell has 24 cation sites, 4 in each layer, so the dopants aren't dilute. At each depth the learned potential PET-MAD, with an electrostatic term of ours, searched their sites and surroundings, from the undoped film's r²SCAN+rVV10 structure. The dopants stay in the named layers of cations, or for an anion beside them, and anything that only balances their charge may lie about a layer further. The middle is only 2 layers under a face's, so it isn't the bulk. It is both central layers, which dopants may share, so the sign of the vacuum's step there can depend on which the search took. r²SCAN+rVV10 relaxed the lowest few, with every atom free and steps from PET-MAD, and the other functionals' values are single points on the lowest that keeps the phase, or failing that the lowest. Any in which an added atom has moved well over a layer from its depth is passed over. For the solution energy the undoped film takes up 1 cation of corundum and 0.5 H2O and gives off 1 cation of monoclinic ZrO2, with molecules as free ones at 0 K. By our own mark, a doped film keeps its phase if the bonds of the half of its cations that lie furthest from the dopants are, as vectors, within 0.16 Å of the undoped film's on average.", "known_errors": ["r²SCAN+rVV10's segregation energies, against 4 estimated from annealed surfaces (Y in ZrO2 and Al2O3, Ca in MgO and Mg in Al2O3): 143% off on average (our mark is 50%), and 3 are too large in size; 4 of 4 have the right sign. This missed our marks. Their trends across dopants, and the solution energies, are unchecked.", "The crystals' ionisation energies in HSE06, one-shot or self-consistent, against 9 from photoemission on oxides and GaN: 7% off on average (our mark is 10%), and 3 are too large in size; the changes between them are 71% off (mark 50%), and 24 of 27 go the right way. This missed our marks.", "A search with twice the effort, from another seed, found a lower form, by over 0.05 eV a cell, in 3 of 35 of the dopants' depths that keep their phase. The largest gain was 1.05 eV a cell, or 70% of their mean solution energy.", "In PBEsol, Quantum ESPRESSO's energies for each area differ from VASP's by 1.1% on average, in 82 of our bare films.", "On average over the 319 of our bare ZrO2 films that had both, one-shot HSE06 differs from self-consistent HSE06 by 0.2% in the energy for each area, +0.05 eV (+0.6%) in the ionisation energy and +0.12 eV (+2.4%) in the gap.", "A dopant's own empty level may be further off. One-shot gaps are wider than self-consistent ones by 10% in TiO2, 32% in CeO2, and within 5% of them in our other compounds that had both.", "A doped film often has several nearly tied forms, and which is lowest can change the vacuum's step by 1 eV, or as much as its whole size."], "doubts": ["Some of these results are doubtful; see the notes after them."], "thickness_at_the_crystal's_density_nm": 1.58, "segregation_energy_eV_per_Al": {"about": "The film's energy with the dopants there, over that with them in its middle.", "in the top layer": {"r²SCAN+rVV10": -1.577, "r²SCAN": -1.541, "PBEsol": -1.481, "LDA": -1.582, "one-shot HSE06": -1.702, "methods_agree_on_the_sign": "yes"}}, "about_the_edges": "Against the vacuum beside each face. The film's own edges are its last filled and first empty levels, wherever in the film they lie.", "the_undoped_film's_own_edges_eV": {"r²SCAN+rVV10": {"top": {"ionisation_energy": 7.57, "electron_affinity": 3.57}, "bottom": {"ionisation_energy": 7.57, "electron_affinity": 3.57}, "gap": 4.01}, "one-shot HSE06": {"top": {"ionisation_energy": 8.34, "electron_affinity": 3.12}, "bottom": {"ionisation_energy": 8.34, "electron_affinity": 3.12}, "gap": 5.21}}, "about_the_sites": "Coordinations are Hoppe's effective ones, with their weighted bond lengths, and charges are Bader's.", "with_the_dopants": {"in the top layer": {"search": "PET-MAD relaxed 575 starts, of which 184 left the phase, and r²SCAN+rVV10 relaxed 6. Of PET-MAD's starts, 3 came from the forms that like dopants or hosts take. The others ended -0.10 (out of the phase), +0.00, +0.09, +0.11 and +0.22 eV from this one.", "r²SCAN+rVV10_change_in_the_bonds_far_from_them_A": 0.02, "that_change_in_each_layer_from_the_top_A": [0.38, 0.2, 0.08, 0.04, 0.02, 0.02], "solution_energy_eV_per_Al": {"r²SCAN+rVV10": -1.042, "r²SCAN": -1.014, "PBEsol": -0.953, "LDA": -1.079, "one-shot HSE06": -1.047, "methods_agree_on_the_sign": "yes"}, "change_from_the_undoped_film_in_the_top's_vacuum_over_the_bottom's_eV": {"r²SCAN+rVV10": -0.01, "r²SCAN": 0.0, "PBEsol": -0.08, "LDA": -0.1}, "the_film's_own_edges_eV": {"r²SCAN+rVV10": {"top": {"ionisation_energy": 7.58, "electron_affinity": 3.57}, "bottom": {"ionisation_energy": 7.58, "electron_affinity": 3.57}, "gap": 4.01}, "one-shot HSE06": {"top": {"ionisation_energy": 8.34, "electron_affinity": 3.12}, "bottom": {"ionisation_energy": 8.35, "electron_affinity": 3.13}, "gap": 5.22}}, "r²SCAN+rVV10_sites": [{"what": "Al", "depth_under_the_top_layer_A": 0.26, "coordination": 3.9, "bond_A": 1.773, "bader_charge_e": 2.47}, {"what": "H", "depth_under_the_top_layer_A": -2.29, "distances_to_those_before_A": [3.82]}]}, "in the middle": {"search": "PET-MAD relaxed 623 starts, of which 488 left the phase, and r²SCAN+rVV10 relaxed 4. Of PET-MAD's starts, 3 came from the forms that like dopants or hosts take. The others ended -0.29 (out of the phase), +0.21 and +0.24 eV from this one.", "r²SCAN+rVV10_change_in_the_bonds_far_from_them_A": 0.05, "that_change_in_each_layer_from_the_top_A": [0.03, 0.04, 0.08, 0.26, 0.22, 0.12], "solution_energy_eV_per_Al": {"r²SCAN+rVV10": 0.535, "r²SCAN": 0.527, "PBEsol": 0.528, "LDA": 0.503, "one-shot HSE06": 0.655, "methods_agree_on_the_sign": "yes"}, "change_from_the_undoped_film_in_the_top's_vacuum_over_the_bottom's_eV": {"r²SCAN+rVV10": 0.07, "r²SCAN": 0.07, "PBEsol": 0.07, "LDA": 0.07}, "the_film's_own_edges_eV": {"r²SCAN+rVV10": {"top": {"ionisation_energy": 7.58, "electron_affinity": 3.57}, "bottom": {"ionisation_energy": 7.52, "electron_affinity": 3.51}, "gap": 4.01}, "one-shot HSE06": {"top": {"ionisation_energy": 8.35, "electron_affinity": 3.13}, "bottom": {"ionisation_energy": 8.28, "electron_affinity": 3.06}, "gap": 5.22}}, "r²SCAN+rVV10_sites": [{"what": "Al", "depth_under_the_top_layer_A": 7.48, "coordination": 6.0, "bond_A": 1.931, "bader_charge_e": 2.52}, {"what": "H", "depth_under_the_top_layer_A": 9.3, "distances_to_those_before_A": [2.24]}]}}, "r²SCAN+rVV10_structure_with_the_dopants_in_the_top_layer": {"cell_A": [[5.062, 0.0, 0.0], [0.0, 10.169, 0.0], [0.0, 0.0, 30.5]], "fractional_positions": {"H": "0.8676 0.2468 0.7699", "O": "0.8449 0.2943 0.7431; 0.4345 0.5236 0.7322; 0.0094 0.7838 0.7302; 0.5101 0.0074 0.7261; 0.9189 0.5425 0.6773; 0.0122 0.0481 0.6732; 0.4213 0.2552 0.6685; 0.5035 0.7643 0.6641; 0.4472 0.5103 0.6465; 0.5215 0.0111 0.6422; 0.9971 0.7774 0.6403; 0.9140 0.3072 0.6401; 0.0693 0.0330 0.5861; 0.0419 0.5353 0.5860; 0.5071 0.2450 0.5759; 0.5466 0.7453 0.5744; 0.5178 0.4933 0.5624; 0.5384 0.9942 0.5588; 0.0210 0.2714 0.5556; 0.0695 0.7893 0.5510; 0.9468 0.5351 0.5002; 0.9559 0.0339 0.4985; 0.4720 0.2457 0.4883; 0.4770 0.7435 0.4871; 0.4726 0.4940 0.4755; 0.4806 0.9944 0.4738; 0.9511 0.2860 0.4654; 0.9548 0.7829 0.4633; 0.0555 0.5335 0.4123; 0.0556 0.0330 0.4117; 0.5302 0.2433 0.4017; 0.5350 0.7430 0.4009; 0.5296 0.4925 0.3873; 0.5298 0.9926 0.3862; 0.0516 0.2805 0.3778; 0.0579 0.7823 0.3765; 0.9647 0.5246 0.3242; 0.9663 0.0242 0.3236; 0.4859 0.2425 0.3162; 0.4860 0.7421 0.3157; 0.4869 0.4914 0.2965; 0.4885 0.9912 0.2957; 0.9697 0.2686 0.2904; 0.9685 0.7688 0.2895; 0.0048 0.5019 0.2352; 0.0061 0.0029 0.2347; 0.4979 0.2404 0.2306; 0.4965 0.7391 0.2301", "Zr": "0.6643 0.3984 0.6992; 0.2251 0.6513 0.6984; 0.7747 0.8987 0.6955; 0.7434 0.6232 0.6185; 0.7815 0.1404 0.6129; 0.2506 0.3722 0.6100; 0.2910 0.8724 0.6068; 0.2639 0.6192 0.5296; 0.2694 0.1163 0.5292; 0.7322 0.3698 0.5217; 0.7479 0.8667 0.5196; 0.7400 0.6167 0.4425; 0.7464 0.1190 0.4423; 0.2655 0.3668 0.4338; 0.2705 0.8668 0.4331; 0.2645 0.6180 0.3547; 0.2631 0.1179 0.3547; 0.7437 0.3668 0.3469; 0.7449 0.8665 0.3463; 0.7482 0.1206 0.2653; 0.7462 0.6205 0.2653; 0.2596 0.3658 0.2612; 0.2598 0.8659 0.2606", "Al": "0.3371 0.0939 0.6861"}}, "notes_on_the_results": {"doubts": ["The film with the dopants in the top layer is only metastable. Another, in which the bonds far from them change by 0.30 Å, lies 0.10 eV a cell lower in r²SCAN+rVV10. No barrier towards the lower film was calculated, so this one may only rest on a shoulder on the way there.", "The film with the dopants in the second layer is only metastable. Another, in which the bonds far from them change by 0.29 Å, lies 0.75 eV a cell lower in r²SCAN+rVV10. No barrier towards the lower film was calculated, so this one may only rest on a shoulder on the way there.", "With the dopants in the second layer, it was found to keep its phase only in another form than like films', far above one that doesn't, so the values that count from there shouldn't be compared with like films'.", "Another start with the dopants in the second layer ended 1.05 eV a cell lower in r²SCAN+rVV10, but isn't counted, since the H moved well over a layer from that depth.", "The film with the dopants in the middle is only metastable. Another, in which the bonds far from them change by 0.36 Å, lies 0.29 eV a cell lower in r²SCAN+rVV10. No barrier towards the lower film was calculated, so this one may only rest on a shoulder on the way there.", "The undoped film may have such a lower form too, whether or not its own record has found one, so this doesn't show that the dopants cause it."]}, "run_times": ["a crystal's r²SCAN+rVV10 relaxation in VASP, with steps from PET-MAD, 10 runs (12 to 24 atoms): 274 to 1,537 s each on 16 vCPUs (AMD EPYC, Intel Xeon).", "a search of the faces with the learned potential PET-MAD, 4 runs (36 to 72 atoms): 157 to 364 s each on 16 vCPUs (AMD EPYC, Intel Xeon).", "a film's r²SCAN+rVV10 relaxation in VASP, with steps from PET-MAD, 22 runs (36 to 73 atoms): 636 to 2,602 s each on 16 vCPUs (AMD EPYC, Intel Xeon).", "a crystal's r²SCAN+rVV10 relaxation in VASP, with steps from PET-MAD, 3 runs (10 to 12 atoms): 330 to 446 s each on 8 vCPUs (AMD EPYC, Intel Xeon).", "a search of the dopants' sites with the learned potential PET-MAD, 12 runs (73 atoms): 310 to 769 s each on 32 vCPUs (AMD EPYC, Intel Xeon).", "a search of the dopants' sites with the learned potential PET-MAD, 7 runs (73 atoms): 23 to 145 s each on 8 vCPUs (AMD EPYC, Intel Xeon).", "a film's single points in VASP, in r²SCAN+rVV10, r²SCAN, PBEsol and the LDA, with Bader's charges by critic2, 4 runs (72 to 73 atoms): 1,457 to 1,941 s each on 16 vCPUs (AMD EPYC, Intel Xeon).", "a film's one-shot HSE06 single point in VASP, after one in r²SCAN+rVV10, 4 runs (72 to 73 atoms): 870 to 1,255 s each on 16 vCPUs (AMD EPYC, Intel Xeon).", "a crystal's single points in VASP, in r²SCAN+rVV10, r²SCAN, PBEsol and the LDA, with Bader's charges by critic2, 2 runs (10 to 24 atoms): 283 to 497 s each on 8 vCPUs (AMD EPYC).", "a crystal's one-shot HSE06 single point in VASP, after one in r²SCAN+rVV10 (24 atoms): 267 s on 16 vCPUs (AMD EPYC).", "a crystal's one-shot HSE06 single point in VASP, after one in r²SCAN+rVV10, 2 runs (10 to 12 atoms): 153 to 197 s each on 8 vCPUs (AMD EPYC).", "a crystal's single points in VASP, in r²SCAN+rVV10, r²SCAN, PBEsol and the LDA, with Bader's charges by critic2 (12 atoms): 179 s on 16 vCPUs (AMD EPYC).", "a molecule's r²SCAN+rVV10 relaxation in VASP, and its single points in the other functionals (3 atoms): 457 s on 16 vCPUs (AMD EPYC)."]}